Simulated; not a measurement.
{"formula": "Sc3RhInAl2Ge2", "space_group": "Amm2", "property": "electric field gradients and quadrupole couplings", "method": {"name": "r²SCAN", "program": "dft", "known_error": "In our tests on 74 crystals, 83 quadrupole couplings of various elements lay typically 10% from the measured ones, and within 25% four times in five, though small ones can be far off."}, "notes": ["The gradients are for atoms at rest. Vzz is the tensor's principal value of largest size. A coupling is the size of eQVzz/h, for the isotope's tabulated quadrupole moment Q (Stone, IAEA, INDC(NDS)-0833, 2021). A site's number counts its element's sites in the structure's order.", "Spin–orbit coupling is left out, which can move the gradients at and beside In. In our tests it moved some heavy elements' by next to nothing, and Bi's in Bi₂Se₃ by over half."], "caution": "Some of these results are doubtful; see the notes after them.", "values": {"sites": {"Sc1": {"Vzz_1e21_V_per_m2": -1.83, "asymmetry": 0.91, "isotope": "45Sc", "quadrupole_coupling_size_MHz": 9.72, "highest_NQR_line_MHz": 1.9}, "Sc2": {"Vzz_1e21_V_per_m2": 0.91, "asymmetry": 0.77, "isotope": "45Sc", "quadrupole_coupling_size_MHz": 4.82, "highest_NQR_line_MHz": 0.969}, "Rh": {"Vzz_1e21_V_per_m2": -4.27, "asymmetry": 0.02}, "In": {"Vzz_1e21_V_per_m2": -11.9, "asymmetry": 0.54, "isotope": "115In", "quadrupole_coupling_size_MHz": 222, "highest_NQR_line_MHz": 36.1}, "Al": {"Vzz_1e21_V_per_m2": -2.84, "asymmetry": 0.53, "Vzz_axis": "along a", "isotope": "27Al", "quadrupole_coupling_size_MHz": 10.1, "highest_NQR_line_MHz": 2.88}, "Ge": {"Vzz_1e21_V_per_m2": -6.39, "asymmetry": 0.55, "isotope": "73Ge", "quadrupole_coupling_size_MHz": 30.3, "highest_NQR_line_MHz": 4.92}}}, "structure": {"cell": {"a": 4.085, "b": 11.626, "c": 6.858}, "sites": [["Sc", "2a", 0, 0, 0], ["Sc", "4d", 0, 0.2079, 0.3822], ["Rh", "2a", 0, 0, 0.6126], ["In", "2b", 0.5, 0, 0.347], ["Al", "4e", 0.5, 0.1178, 0.7148], ["Ge", "4e", 0.5, 0.1731, 0.0835]], "relaxed_in": "r²SCAN", "starting_structure": "a calculated one from the Open Quantum Materials Database"}, "ground_state": {"method": "r²SCAN", "program": "dft", "energy_above_hull_meV_per_atom": 24, "magnetic_order": "none"}, "notes_on_the_results": {"notes": ["By Löwdin's projections, Al's p orbital along the axis of Vzz holds 0.96 electrons, and the two across it 0.69 each on average. These counts move charge from anions to cations, so they compare only between sites with like neighbours, and to about 0.03 electron. In our tests such counts followed large changes of a gradient, but not always those of about 10%.", "At Sc1, Sc2, Rh, In and Ge, a coarser mesh of k-points may change the gradient by up to a quarter, or by 0.04 × 10²¹ V/m² where it is small.", "Where the asymmetry is near 1, Vzz's sign and axis say little."]}, "run_times": {"this_property": ["r²SCAN single point with electric field gradients, 2 runs (9 atoms): 19 s (1,152 k-points) and 30 s (2,448 k-points) on 16 vCPUs (AMD EPYC).", "r²SCAN single point (9 atoms, 540 k-points): 47 s on 4 vCPUs (AMD EPYC).", "Together these used 16 vCPU-minutes."]}}